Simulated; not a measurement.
{"formula": "LiCoO2", "space_group": "R-3m", "property": "the optical frequencies, with the atoms that move in each", "method": {"name": "lattice dynamics at Γ, starting from the crystal as relaxed in r²SCAN", "program": "our DFT code", "run_in": "r²SCAN", "as_run": ["Our DFT code calculated the vibrations at Γ by perturbation theory in r²SCAN, for the relaxed crystal."], "in_general": "The harmonic frequencies at the zone centre of the primitive cell are calculated in the ground state's own method and magnetic order, for a metal or an insulator. They leave out the longitudinal shift, anharmonicity and the rest of the zone, so they can't show that a crystal is stable. Against 15 or more crystals' measurements, r²SCAN's and HSE06's highest frequency was typically 2 or 3% off, more if soft. Our DFT code gives the force constants, or VASP the forces on displaced atoms, from which our own scripts take them. The scripts impose the crystal's symmetry and the acoustic sum rule, and find the modes."}, "notes": ["Our DFT code calculated the vibrations at Γ by perturbation theory in r²SCAN, for the relaxed crystal."], "structure": {"cell": {"a": 2.809, "c": 13.944}, "sites": [["Li", "3a", 0, 0, 0], ["Co", "3b", 0, 0, 0.5], ["O", "6c", 0, 0, 0.2396]], "relaxed_in": "r²SCAN", "starting_structure": "a measured one from the Crystallography Open Database"}, "values": {"lowest_optical_vibration_at_Γ_in_cm⁻¹": 248, "highest_vibration_at_Γ_without_the_longitudinal_shift_in_cm⁻¹": 609}, "notes_on_the_results": {"notes": ["Optical vibrations at Γ in cm⁻¹, each with the element that has the largest share of its kinetic energy: 248 (×2, 93% Li), 406 (86% Li), 495 (×2, 100% O), 551 (×2, 66% O), 588 (54% O), 609 (100% O). In a polar crystal these are the transverse frequencies.", "Each element's frequency in cm⁻¹, if one of its atoms moved in every primitive cell, all in step, with the other atoms held, as a root mean square over sites and directions: Li 306, Co 342 and O 495. That leaves out the forces between an atom and its own copies, the nearest 2.8 Å away, so an atom that moved alone could be far faster. The root mean square of all the frequencies at Γ, with the three acoustic ones as zero, is 418 cm⁻¹."]}, "run_times": {"this_calculation": ["Our DFT code, r²SCAN DFPT Γ-point phonons with their ground state (4 atoms, 500 k-points): 27 s on 4 vCPUs (Intel Xeon)."]}}